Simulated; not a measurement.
{"formula": "NaEuW2O8", "space_group": "I-4", "property": "relaxed structure and formation energy", "method": {"name": "r²SCAN", "program": "dft", "known_error": "On oxides and halides in our tests, it missed measured formation enthalpies by 0.07 eV per atom and volumes by 1% on average. Its competing phases and elements may have used any of our builds. Put on one zero, their energies agreed within 0.13 meV per atom in nine of ten, but about one magnetic run in fifty ended in another state."}, "notes": ["A learned potential took the relaxation's first steps, and DFT finished it. No distortion of lower symmetry was looked for, except any that an order of spins or orbitals brings, so the crystal may be unstable against one.", "The values with spin–orbit coupling rest on a further run, with no atom moved and the spins started along c. All the others leave it out.", "The hull is built from a list of measured and predicted phases of these elements, in the same method. Most of those were relaxed by a learned potential and then loosely by DFT, which in a few left the potential's cell as it was.", "In our tests the cohesive energies of 22 transition metals missed by 0.4 eV per atom on average, and a compound carries its elements' errors in proportion.", "A label such as W1 counts that element's sites, in the structure's order.", "The formation energy is relative to bcc Na, distorted bcc Eu (antiferromagnetic in r²SCAN), bcc W and O₂ molecules.", "Our list of phases has no other structure of this formula, so none was compared.", "r²SCAN puts Eu's filled 4f levels too high, which narrows the gap of a compound of divalent Eu or closes it, and its volume can be 5% too small. It also binds trivalent Eu too weakly, by about 0.6 eV for each Eu atom beyond its usual error, in our test against measurement.", "Beside the open 4f shell of trivalent Ce, Eu or Yb, the gap in r²SCAN usually opens at the 4f levels, and was 4 to 8 times too narrow in our tests on five oxides.", "r²SCAN can choose the wrong magnetic order, or give one to a crystal that really has none."], "caution": "Some of these results are doubtful; see the notes after them.", "values": {"formation_energy_eV_per_atom": -2.597, "energy_above_hull_meV_per_atom": 0, "cohesive_energy_eV_per_atom": 6.09, "band_gap_eV": 0.58, "gap_is_direct": true, "least_direct_gap_eV": 0.58, "density_g_per_cm3": 7.15, "volume_Å3_per_atom": 12.99, "magnetic_order": "ferromagnetic", "kind_of_order_is_decided_in_this_method": false, "net_moment_μB_per_formula_unit": 6.0, "formation_energy_with_spin_orbit_eV_per_atom": -2.594, "band_gap_with_spin_orbit_eV": 0.59, "dimensions_of_bonding": 3, "is_polar": false, "nearest_neighbours_Å": {"W–O": 1.79, "Eu–O": 2.41, "Na–O": 2.46}, "neighbours": {"Na": "8 O (4 at 2.46 and 4 at 2.51 Å) [NaO₈ triangular dodecahedron]", "Eu": "8 O (4 at 2.41 and 4 at 2.44 Å) [EuO₈ triangular dodecahedron]", "W1": "4 O at 1.79 Å [WO₄ tetrahedron]", "W2": "4 O at 1.79 Å [WO₄ tetrahedron, angles 106 to 116°]", "O1": "1 W at 1.79 Å, 1 Eu at 2.41 Å and 1 Na at 2.51 Å", "O2": "1 W at 1.79 Å, 1 Eu at 2.44 Å and 1 Na at 2.46 Å"}, "shortest_distances_of_other_pairs_Å": {"Na–W": 3.72, "Eu–W": 3.72, "Na–Eu": 3.85, "W–W": 3.85}, "lowest_mixture_of_other_formulas": [{"formula": "Na2W4O13", "space_group": "P-1", "share_of_atoms": 0.396, "formation_energy_eV_per_atom": -2.333, "structure_is_from": "the Materials Project"}, {"formula": "Eu2WO6", "space_group": "P2/c", "share_of_atoms": 0.375, "formation_energy_eV_per_atom": -2.924, "structure_is_by_analogy": true}, {"formula": "Na2W2O7", "space_group": "Cmce", "share_of_atoms": 0.229, "formation_energy_eV_per_atom": -2.338, "structure_is_from": "the Materials Project"}], "energy_above_that_mixture_meV_per_atom": -41}, "structure": {"cell": {"a": 5.256, "c": 11.28}, "sites": [["Na", "2a", 0, 0, 0], ["Eu", "2c", 0, 0.5, 0.25], ["W", "2b", 0, 0, 0.5], ["W", "2d", 0, 0.5, 0.75], ["O", "8g", 0.149, 0.2387, 0.4108], ["O", "8g", 0.1599, 0.7398, 0.8344]], "relaxed_in": "r²SCAN", "before_relaxation": {"source": "a guess, made by putting other elements into a known structure and scaling its cell", "space_group": "I-4", "cell": {"a": 5.351, "c": 11.51}, "sites": [["Na", "2a", 0, 0, 0], ["Eu", "2c", 0, 0.5, 0.25], ["W", "2b", 0, 0, 0.5], ["W", "2d", 0, 0.5, 0.75], ["O", "8g", 0.1467, 0.2353, 0.4127], ["O", "8g", 0.1515, 0.7381, 0.8341]]}}, "notes_on_the_results": {"notes": ["The lowest orders that were compared lie within 1 meV per magnetic atom of each other, so in this method the crystal would order only below about 10 K, if at all, unless other pairs of spins couple more strongly.", "Through its 8 O, Na shares edges with 4 Eu, and corners with 8 W. Through its 8 O, Eu shares edges with 4 Na, and corners with 8 W. Through its 4 O, each W shares corners with 4 Na and 4 Eu.", "Its Eu has a moment of about 6 μB, which marks it as trivalent, or nearly so. The real trivalent ion has no moment in its ground state, since its orbital moment, which is left out here, cancels its spin. r²SCAN also puts its one empty majority-spin 4f level at or just above the Fermi level, which closes any real gap or makes it far too narrow.", "The magnetic order is undecided, since the lowest states are too close to rank with confidence.", "The band gap is direct, at Γ. Both edges of the gap belong to the majority spin."]}, "run_times": {"relaxation_and_ground_state": ["The learned potential PET-OMat, first guess at the structure, which DFT may not use (12 atoms): 11 s on 4 vCPUs (AMD EPYC).", "r²SCAN single point, 5 runs (12 atoms, spin-polarised): from 16 s (75 k-points, light settings) to 79 s (256 k-points) on 4 vCPUs (Intel Xeon), summing to 3.1 min.", "r²SCAN single point, 4 runs (24 atoms, spin-polarised): from 13 s (128 k-points) to 28 s (64 k-points, light settings) on 16 vCPUs, summing to 74 s.", "r²SCAN relaxation (12 atoms, 128 k-points, spin-polarised, 6 steps): 12 s on 16 vCPUs (Intel Xeon).", "r²SCAN single point with band energies, 2 runs (12 atoms, 256 k-points, spin-polarised): 17 s (bands at 6 k-points) and 34 s (bands at 126 k-points) on 16 vCPUs (Intel Xeon).", "r²SCAN single point with band energies (12 atoms, 75 k-points, bands at 13 k-points, spin-polarised): 23 s on 4 vCPUs (Intel Xeon).", "r²SCAN+SOC single point with band energies (12 atoms, 75 k-points, bands at 13 k-points): 13 s on 16 vCPUs (Intel Xeon).", "Together these used 55 vCPU-minutes."]}}